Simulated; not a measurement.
{"formula": "Ca2CuSi2", "space_group": "C2/m", "property": "Bader charges", "method": {"name": "r²SCAN, with Bader's analysis of the density", "program": "our DFT code", "known_error": "In our tests on over 100 crystals, our DFT code's and VASP's mean charges of an element differed by 0.01 e in the median, and by about 0.3 e at most, in perchlorates, where our DFT code's match a calculation with all the electrons."}, "notes": ["Sites are numbered by element in the order of the structure's list, and are given only where an element's atoms differ by 0.05 e or more.", "A Bader charge is not an oxidation state: in a salt it's usually smaller, and in an alloy it also counts how the atoms share the space.", "Our own script averages the atoms' charges, and gives any maximum of the density on a bond between two like atoms of a non-metal or metalloid to those atoms.", "Electrons between the atoms, as in an electride, count as an atom's unless the density has a maximum there."], "structure": {"cell": {"a": 10.398, "b": 4.311, "c": 10.436, "beta": 119.3}, "sites": [["Ca", "4i", 0.0165, 0, 0.3302], ["Ca", "4i", 0.1934, 0, 0.1087], ["Cu", "4i", 0.2692, 0, 0.6457], ["Si", "4i", 0.3644, 0, 0.4418], ["Si", "4i", 0.4938, 0, 0.1129]], "relaxed_in": "r²SCAN", "starting_structure": "a calculated one from the Open Quantum Materials Database"}, "values": {"mean_charges_e": {"Ca": 1.35, "Cu": -0.46, "Si": -1.12}, "charges_of_unlike_sites_e": {"Si1": -0.82, "Si2": -1.42}, "mean_basin_volumes_Å3": {"Ca": 14.0, "Cu": 18.5, "Si": 27.7}}, "ground_state": {"method": "r²SCAN", "program": "our DFT code", "energy_above_hull_meV_per_atom": 10, "magnetic_order": "none"}, "run_times": {"this_property": ["Our DFT code, r²SCAN single point with Bader charges (10 atoms, 480 k-points): 15 s on 16 vCPUs (AMD EPYC)."]}}